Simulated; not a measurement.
{"formula": "C4H8N2O5", "space_group": "Pnma", "property": "electric field gradients and quadrupole couplings", "method": {"name": "r²SCAN+rVV10", "program": "dft", "known_error": "In our tests on 74 crystals, 83 quadrupole couplings of various elements lay typically 10% from the measured ones, and within 25% four times in five, though small ones can be far off."}, "notes": ["The gradients are for atoms at rest. Vzz is the tensor's principal value of largest size. A coupling is the size of eQVzz/h, for the isotope's tabulated quadrupole moment Q (Stone, IAEA, INDC(NDS)-0833, 2021). A site's number counts its element's sites in the structure's order.", "Our tests had no ²H, and no ¹⁴N in a molecule. Where water or a CH₃, NH₃ or NH₄ group turns, a measured coupling is an average, and can be far smaller.", "The remaining notes are on the crystal's structure and ground state.", "In a crystal of molecules, the gap in r²SCAN+rVV10 was typically 35 to 45% narrower than by G₀W₀ in our tests."], "caution": "Some of these results are doubtful; see the notes after them.", "structure": {"cell": {"a": 12.602, "b": 5.778, "c": 8.763}, "sites": [["C", "4c", 0.015, 0.25, 0.1293], ["C", "4c", 0.0765, 0.25, 0.3917], ["C", "4c", 0.1894, 0.25, 0.3385], ["C", "4c", 0.2057, 0.25, 0.1692], ["H", "4c", 0.1304, 0.25, 0.9616], ["H", "4c", 0.1409, 0.25, 0.6846], ["H", "4c", 0.2514, 0.25, 0.771], ["H", "4c", 0.4233, 0.25, 0.6601], ["H", "4c", 0.441, 0.25, 0.8392], ["H", "4c", 0.42, 0.25, 0.1806], ["H", "8d", 0.2298, 0.0989, 0.3863], ["O", "4c", 0.0539, 0.25, 0.5282], ["O", "4c", 0.1743, 0.25, 0.785], ["O", "4c", 0.2934, 0.25, 0.1087], ["O", "4c", 0.3877, 0.25, 0.759], ["O", "4c", 0.4398, 0.25, 0.459], ["N", "4c", 0.1176, 0.25, 0.0794], ["N", "4c", 0.4987, 0.25, 0.2154]], "relaxed_in": "r²SCAN+rVV10", "starting_structure": "a measured one from the Crystallography Open Database"}, "values": {"sites": {"C1": {"Vzz_1e21_V_per_m2": 2.67, "asymmetry": 0.53}, "C2": {"Vzz_1e21_V_per_m2": 4.03, "asymmetry": 0.53}, "C3": {"Vzz_1e21_V_per_m2": 1.14, "asymmetry": 0.73}, "C4": {"Vzz_1e21_V_per_m2": 3.94, "asymmetry": 0.51}, "H1": {"Vzz_1e21_V_per_m2": 2.24, "asymmetry": 0.25, "isotope": "2H", "quadrupole_coupling_size_MHz": 0.155, "highest_NQR_line_MHz": 0.126}, "H2": {"Vzz_1e21_V_per_m2": 3.6, "asymmetry": 0.14, "isotope": "2H", "quadrupole_coupling_size_MHz": 0.249, "highest_NQR_line_MHz": 0.195}, "H3": {"Vzz_1e21_V_per_m2": 3.38, "asymmetry": 0.13, "isotope": "2H", "quadrupole_coupling_size_MHz": 0.234, "highest_NQR_line_MHz": 0.183}, "H4": {"Vzz_1e21_V_per_m2": 3.6, "asymmetry": 0.12, "isotope": "2H", "quadrupole_coupling_size_MHz": 0.249, "highest_NQR_line_MHz": 0.194}, "H5": {"Vzz_1e21_V_per_m2": 3.76, "asymmetry": 0.11, "isotope": "2H", "quadrupole_coupling_size_MHz": 0.26, "highest_NQR_line_MHz": 0.202}, "H6": {"Vzz_1e21_V_per_m2": 2.49, "asymmetry": 0.2, "isotope": "2H", "quadrupole_coupling_size_MHz": 0.172, "highest_NQR_line_MHz": 0.138}, "H7": {"Vzz_1e21_V_per_m2": 2.66, "asymmetry": 0.05, "isotope": "2H", "quadrupole_coupling_size_MHz": 0.184, "highest_NQR_line_MHz": 0.141}, "O1": {"Vzz_1e21_V_per_m2": -14.2, "asymmetry": 0.34, "isotope": "17O", "quadrupole_coupling_size_MHz": 8.77, "highest_NQR_line_MHz": 2.57}, "O2": {"Vzz_1e21_V_per_m2": -13.9, "asymmetry": 0.74, "isotope": "17O", "quadrupole_coupling_size_MHz": 8.6, "highest_NQR_line_MHz": 2.37}, "O3": {"Vzz_1e21_V_per_m2": -14.9, "asymmetry": 0.22, "isotope": "17O", "quadrupole_coupling_size_MHz": 9.22, "highest_NQR_line_MHz": 2.74}, "O4": {"Vzz_1e21_V_per_m2": -14.1, "asymmetry": 0.8, "isotope": "17O", "quadrupole_coupling_size_MHz": 8.74, "highest_NQR_line_MHz": 2.39}, "O5": {"Vzz_1e21_V_per_m2": -14.0, "asymmetry": 0.4, "isotope": "17O", "quadrupole_coupling_size_MHz": 8.69, "highest_NQR_line_MHz": 2.53}, "N1": {"Vzz_1e21_V_per_m2": -5.45, "asymmetry": 0.72, "Vzz_axis": "along b", "isotope": "14N", "quadrupole_coupling_size_MHz": 2.69, "highest_NQR_line_MHz": 2.5}, "N2": {"Vzz_1e21_V_per_m2": -5.72, "asymmetry": 0.6, "Vzz_axis": "along b", "isotope": "14N", "quadrupole_coupling_size_MHz": 2.83, "highest_NQR_line_MHz": 2.54}}}, "ground_state": {"method": "r²SCAN+rVV10", "program": "dft", "energy_above_hull_meV_per_atom": 88, "magnetic_order": "none"}, "notes_on_the_results": {"notes": ["By Löwdin's projections, N1's p orbital along the axis of Vzz holds 1.54 electrons, and the two across it 1.26 each on average; N2's p orbital along the axis of Vzz holds 1.54 electrons, and the two across it 1.26 each on average. These counts move charge from anions to cations, so they compare only between sites with like neighbours, and to about 0.03 electron. In our tests such counts followed large changes of a gradient, but not always those of about 10%.", "Where the asymmetry is near 1, Vzz's sign and axis say little.", "The remaining notes are on the crystal's structure and ground state.", "Its volume ends 9% smaller and its cell's b ends 7% shorter than in the measured structure from which it began. The calculation leaves out thermal and zero-point expansion."]}, "run_times": {"this_property": ["r²SCAN+rVV10 single point with electric field gradients (76 atoms, 60 k-points): 10 s on 16 vCPUs (AMD EPYC).", "r²SCAN+rVV10 single point (76 atoms, 60 k-points): 27 s on 16 vCPUs (Intel Xeon).", "Together these used 9.9 vCPU-minutes."]}}